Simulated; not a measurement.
{"formula": "CrGeSe3", "space_group": "P2_1/m", "property": "dielectric response", "method": {"name": "PBEsol+U (U = 2.8 eV on Cr) perturbation theory, at 0 K", "program": "dft", "known_error": "In our tests of PBEsol on magnetic insulators, nearly all with a U, the electronic permittivity was typically 17% above the measured one (17 crystals, whose mean errors ran from 5 to 40%), and the static one typically 15% off, mostly too high, and at worst by about 43% (19, many measured at room temperature), but no tested crystal was made of layers or chains."}, "notes": ["The remaining notes are on the crystal's structure and ground state.", "A non-collinear magnetic order, of which none was calculated, may be lower.", "r²SCAN+rVV10 can choose the wrong magnetic order, or give one to a crystal that really has none."], "caution": "The crystal's structure or ground state is in some doubt; see the notes after the results.", "structure": {"cell": {"a": 6.459, "b": 3.677, "c": 9.158, "beta": 88.84}, "sites": [["Cr", "2e", 0.0762, 0.25, 0.3354], ["Ge", "2e", 0.4308, 0.25, 0.7025], ["Se", "2e", 0.0797, 0.25, 0.8146], ["Se", "2e", 0.3914, 0.25, 0.166], ["Se", "2e", 0.7608, 0.25, 0.5105]], "relaxed_in": "r²SCAN+rVV10", "starting_structure": "a calculated one from the Alexandria database"}, "values": {"static_permittivity": null, "electronic_permittivity": null, "ionic_permittivity": null, "refractive_index": null, "principal_refractive_indices": null, "birefringence": null, "reflectance_below_the_gap": null, "electronic_polarisability_Å3_per_formula_unit": null, "static_permittivity_tensor": null, "electronic_permittivity_tensor": null, "born_charges_e": null, "infrared_active_frequencies_cm-1": null, "permittivity_that_each_adds": null, "other_optical_frequencies_cm-1": null, "highest_polar_longitudinal_frequency_cm-1": null}, "ground_state": {"method": "r²SCAN+rVV10", "program": "dft", "energy_above_hull_meV_per_atom": 47, "magnetic_order": "antiferromagnetic"}, "notes_on_the_results": {"notes": ["No permittivity is given. In r²SCAN+rVV10 the gap is under 0.3 eV, so the crystal was relaxed again in PBEsol+U, with a U of 2.8 eV on Cr. These results are for that crystal, and the structure that is given is the one from which it began. The new cell is 0.8% smaller. In PBEsol+U the crystal has no gap, so it screens a steady field completely.", "The remaining notes are on the crystal's structure and ground state.", "The crystal lies 47 meV per atom above another structure of this formula, one built by analogy with a form of CrGeTe₃, in space group R-3.", "Against the structure on which the magnetic orders were first compared, the lowest one's relaxation strains the crystal by up to 1.7% and shifts atoms by up to 0.09 Å.", "Calculated moments can open a gap as narrow as this crystal's in one that is really a metal, as r²SCAN's do in TaSe₂, though a real gap may also be wider."]}, "run_times": {"this_property": ["r²SCAN+U+rVV10 single point, 12 runs (20 atoms, spin-polarised): from 14 s (15 k-points, light settings) to 65 s (18 k-points) on 4 vCPUs (Intel Xeon), summing to 5.6 min.", "r²SCAN+U+rVV10 search for the lowest filling of the orbitals, 2 runs (20 atoms, 8 k-points, spin-polarised, light settings): 35 to 95 s each on 4 vCPUs (Intel Xeon).", "r²SCAN+U+rVV10 relaxation, 3 runs (20 atoms, spin-polarised): from 51 s (48 k-points, 9 steps) to 83 s (200 k-points, 2 steps) on 16 vCPUs (Intel Xeon), summing to 3.4 min.", "PBEsol+U single point, 12 runs (20 atoms, spin-polarised): from 9 s (15 k-points, light settings) to 28 s (18 k-points) on 4 vCPUs (Intel Xeon), summing to 3.5 min.", "PBEsol+U search for the lowest filling of the orbitals, 2 runs (20 atoms, 8 k-points, spin-polarised, light settings): 38 to 50 s each on 4 vCPUs (Intel Xeon).", "PBEsol+U relaxation, 2 runs (20 atoms, spin-polarised): 54 s (80 k-points, 9 steps) and 87 s (200 k-points, 2 steps) on 16 vCPUs (Intel Xeon).", "PBEsol+U single point with band energies, 3 runs (20 atoms, 200 k-points, spin-polarised): from 67 s (bands at 30 k-points) to 1.8 min (bands at 176 k-points) on 16 vCPUs (Intel Xeon), summing to 4.3 min.", "Together these used 3.5 vCPU-hours."]}}